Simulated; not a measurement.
{"formula": "C28H32ClCuN8S4", "space_group": "I-4", "property": "band gap", "method": {"name": "HSE06, without phonons or spin–orbit coupling, but for the values that name the coupling", "program": "dft", "known_error": ""}, "notes": ["HSE06's band edges were sought on its k-mesh, at points where the ground state's bands lie at or near their edges, and where its own levels pointed to a narrower gap. So a place that symmetry doesn't fix is usually taken from those bands, and is only rough.", "Coordinates of k are in the reciprocal axes of the conventional cell."], "values": {"band_gap_eV": 3.79, "gap_type": "indirect", "valence_top_at": "Γ", "conduction_bottom_at": "near k = (0, 0, 0.61)", "least_direct_gap_eV": 3.84, "least_direct_gap_at": "near k = (0, 0, 0.48)", "band_gap_with_spin_orbit_eV": 3.77}, "structure": {"cell": {"a": 11.252, "c": 12.673}, "sites": [["N", "8g", 0.0558, 0.1465, 0.7885], ["N", "8g", 0.1337, 0.7414, 0.2421], ["H", "8g", 0.0134, 0.8908, 0.8292], ["H", "8g", 0.0481, 0.628, 0.4348], ["H", "8g", 0.0551, 0.6152, 0.9523], ["H", "8g", 0.0907, 0.6624, 0.2309], ["H", "8g", 0.1153, 0.9094, 0.6567], ["H", "8g", 0.1674, 0.8041, 0.4926], ["H", "8g", 0.1915, 0.7472, 0.3028], ["H", "8g", 0.1576, 0.3481, 0.7187], ["Cu", "2a", 0, 0, 0], ["C", "8g", 0.0278, 0.6736, 0.508], ["C", "8g", 0.0276, 0.2101, 0.6955], ["C", "8g", 0.0658, 0.8311, 0.6329], ["C", "8g", 0.0642, 0.3679, 0.5716], ["C", "8g", 0.094, 0.7718, 0.54], ["C", "8g", 0.1002, 0.8368, 0.1885], ["C", "8g", 0.0905, 0.3118, 0.6664], ["S", "8g", 0.0054, 0.1755, 0.0914], ["Cl", "2c", 0, 0.5, 0.25]], "relaxed_in": "r²SCAN+rVV10", "starting_structure": "a measured one from the Crystallography Open Database"}, "ground_state": {"method": "r²SCAN+rVV10", "program": "dft", "energy_above_hull_meV_per_atom": 162, "band_gap_eV": 2.72, "magnetic_order": "none"}, "notes_on_the_results": {"notes": ["The gap with spin–orbit coupling is HSE06's, less the 0.02 eV that the coupling takes from the gap in r²SCAN on this structure.", "The remaining notes are on the crystal's structure and ground state.", "Its volume ends 5% smaller than in the measured structure from which it began. The calculation leaves out thermal and zero-point expansion."]}, "run_times": {"this_property": ["HSE06 single point with band energies (74 atoms, 16 k-points, bands at 4 k-points): 66 s on 32 vCPUs (Intel Xeon).", "r²SCAN single point, 2 runs (74 atoms): 25 s (16 k-points) and 28 s (4×4×4 k-mesh) on 16 vCPUs (Intel Xeon).", "r²SCAN single point with band energies, 2 runs (74 atoms, 16 k-points): 46 s (bands at 10 k-points) and 51 s (bands at 14 k-points) on 16 vCPUs (Intel Xeon).", "r²SCAN+SOC single point with band energies (74 atoms, 16 k-points, with a search for the band edges over many further k-points): 3.2 min on 16 vCPUs (Intel Xeon).", "Together these used 2.1 vCPU-hours.", "Of these, the runs added for a study of the band edges with spin–orbit coupling (methods run: r²SCAN, r²SCAN+SOC) used 91 vCPU-minutes.", "A calculation may also rest on runs that weren't added for it."]}}